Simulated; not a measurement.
{"formula": "RaNp(PO4)2", "space_group": "C2/c", "property": "relaxed structure and formation energy", "method": {"name": "r²SCAN", "program": "dft", "known_error": "On compounds of Pa to Cm in our tests, with or without rVV10, it missed over 50 measured formation enthalpies by 0.07 to 0.08 eV per atom and 147 volumes by 2.2% on average."}, "notes": ["DFT took every step of the relaxation. No distortion of lower symmetry was looked for, except any that an order of spins or orbitals brings, so the crystal may be unstable against one.", "The values with spin–orbit coupling rest on a further run, with no atom moved and the spins started along c. All the others leave it out. With Pa to Cm we haven't tested the coupling's effect on the formation energy against measurement, and it can differ much between functionals and between programs.", "The hull is built from a list of measured and predicted phases of these elements, in the same method. Most of those were relaxed by a learned potential and then loosely by DFT, which in a few left the potential's cell as it was.", "In our tests the cohesive energies of Th to Cm missed by up to 1 eV per atom.", "A label such as O1 counts that element's sites, in the structure's order.", "The formation energy is relative to bcc Ra, α-Np, black P (measured enthalpies usually start from red P or else from white P, which lies higher) and O₂ molecules.", "Our list of phases has no other structure of this formula, so none was compared.", "Nearly all the compounds of Ra from which the hull is built are copies of like elements' compounds, so a missing competing phase is likelier than usual.", "A partly filled 5f shell has several states in r²SCAN, and a calculation can end in one that is up to 0.1 eV per atom above the lowest, with another gap and another ranking of the magnetic orders.", "The moments on neptunium are the spins alone, without the orbital moment, which opposes the spin and is usually as large or larger. The real moments on neptunium, and their order, may be quite different, or they may vanish.", "Radium and neptunium have no stable isotopes, so this crystal is radioactive.", "With spin–orbit coupling a gap in r²SCAN is usually too narrow, so it needn't be nearer the real one than the gap without.", "r²SCAN can choose the wrong magnetic order, or give one to a crystal that really has none."], "caution": "Some of these results are doubtful; see the notes after them.", "values": {"formation_energy_eV_per_atom": -3.061, "energy_above_hull_meV_per_atom": 0, "cohesive_energy_eV_per_atom": 6.0, "band_gap_eV": 1.68, "gap_is_direct": true, "least_direct_gap_eV": 1.68, "density_g_per_cm3": 6.67, "volume_Å3_per_atom": 13.56, "magnetic_order": "antiferromagnetic", "kind_of_order_is_decided_in_this_method": false, "net_moment_μB_per_formula_unit": 0.0, "formation_energy_with_spin_orbit_eV_per_atom": -3.058, "band_gap_with_spin_orbit_eV": 1.54, "dimensions_of_bonding": 3, "is_polar": false, "nearest_neighbours_Å": {"P–O": 1.53, "Np–O": 2.3, "Ra–O": 2.81}, "neighbours": {"Ra": "14 O at 2.81 to 3.44 Å", "Np": "8 O at 2.30 to 2.49 Å [2 more O at 3.35 Å]", "P": "4 O (1 at 1.53, 1 at 1.54 and 2 at 1.55 Å)", "O1": "1 P at 1.53 Å, 1 Np at 2.49 Å and 1 Ra at 2.81 Å", "O2 and O3": "1 P at 1.54 to 1.55 Å, 1 Np at 2.30 to 2.33 Å and 2 Ra at 3.04 to 3.44 Å", "O4": "1 P at 1.55 Å, 1 Np at 2.43 Å and 2 Ra at 3.02 and 3.06 Å"}, "shortest_distances_of_other_pairs_Å": {"Ra–P": 3.71}, "lowest_mixture_of_other_formulas": [{"formula": "Np2O(PO4)2", "space_group": "Cmce", "share_of_atoms": 0.542, "formation_energy_eV_per_atom": -3.029, "structure_is_by_analogy": true}, {"formula": "Ra2P2O7", "space_group": "Pnma", "share_of_atoms": 0.458, "formation_energy_eV_per_atom": -2.963, "structure_is_by_analogy": true}], "energy_above_that_mixture_meV_per_atom": -63}, "structure": {"cell": {"a": 13.002, "b": 5.407, "c": 9.497, "beta": 102.95}, "sites": [["Ra", "4c", 0.25, 0.25, 0], ["Np", "4e", 0, 0.187, 0.25], ["P", "8f", 0.0855, 0.2599, 0.6123], ["O", "8f", 0.0304, 0.184, 0.9088], ["O", "8f", 0.1071, 0.487, 0.1877], ["O", "8f", 0.1184, 0.28, 0.466], ["O", "8f", 0.1478, 0.0501, 0.7047]], "relaxed_in": "r²SCAN", "before_relaxation": {"source": "a guess, made by putting other elements into another crystal's structure, with its cell estimated from like compounds, by learned potentials and a fit to DFT's volumes", "left_out_as_compressed": true, "compared_with": "the relaxed cell, which is over 3% larger"}}, "notes_on_the_results": {"notes": ["The lowest orders that were compared lie within 1 meV per magnetic atom of each other, so in this method the crystal would order only below about 10 K, if at all, unless other pairs of spins couple more strongly.", "Through its 14 O, Ra shares faces with 2 Np, edges with 6 Ra, 4 Np and 6 P, and corners with 2 P. Through its 8 O, Np shares faces with 2 Ra, edges with 4 Ra and 2 P, and corners with 4 P. Through its 4 O, P shares edges with 3 Ra and 1 Np, and corners with 1 Ra and 2 Np.", "The relaxed crystal is itself among the listed phases, one built by analogy with a form of BaNpP₂O₈.", "The magnetic order is undecided, since the lowest states are too close to rank with confidence.", "The gap depends on the order: in r²SCAN and on the same k-points, another state, with a net moment of 3.0 μB per formula unit, has a gap that is 0.11 eV narrower.", "The band gap is direct, at the zone-boundary point k = (1, 0, −0.5). The valence bands are as high at the zone-boundary point k = (1, 0, 0), to within 0.01 eV. r²SCAN puts the filled 5f levels of neptunium too high and the empty ones too low, so the real gap may be much wider than r²SCAN's, as it was by 1.5 to 2 eV in our tests of three dioxides. Here k is in the reciprocal axes of the conventional cell."]}, "run_times": {"relaxation_and_ground_state": ["r²SCAN single point, 4 runs (24 atoms, 30 k-points): from 36 s (light settings) to 2.2 min (spin-polarised, light settings) on 4 vCPUs (Intel Xeon), summing to 5.7 min.", "r²SCAN single point, 13 runs (spin-polarised): from 20 s (48 atoms, 15 k-points, light settings) to 80 s (48 atoms, 18 k-points, light settings) on 16 vCPUs, summing to 11 min.", "r²SCAN relaxation (24 atoms, 30 k-points, spin-polarised, 8 steps): 73 s on 16 vCPUs (AMD EPYC).", "r²SCAN single point with band energies, 3 runs (24 atoms, spin-polarised): from 57 s (24 k-points, bands at 10 k-points) to 3.8 min (120 k-points, bands at 77 k-points) on 16 vCPUs, summing to 5.9 min.", "r²SCAN+SOC single point with band energies, 2 runs (24 atoms, 24 k-points): 1.8 min (bands at 10 k-points) and 49 min (with a search for the band edges over many further k-points) on 16 vCPUs.", "Together these used 19 vCPU-hours."]}}